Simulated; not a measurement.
{"fragment": "CH2C(CH2)N", "formula": "C3H4N", "covered_by": "Ni*, 3 in the cell, or 2.6 a nm²", "face": "NiSi(111)", "about": "Part of a network of reactions for the thermal atomic layer deposition of NiSi on itself. The slab was cut from the crystal at rev-vdW-DF2's lattice (a = 5.156, b = 3.364, c = 5.600 Å), and is 8.2 Å thick, with its lowest 57% of atoms held and Ni and Si outermost. In rev-vdW-DF2 it had the lowest surface energy, by only 1 to 3%, of 39 endings of 9 low-index faces that aren't polar, each in its smallest cell, at chemical potentials midway between those of the film's equilibria with its two neighbouring solids. In rev-vdW-DF2's tests of this slab with Cl, CO and an adatom, a finer k-mesh than the energies' moved an energy of adsorption by up to 0.01 eV (0.8%), a wider cell (where the site was the same) by 0.009 eV (0.7%), and more held layers by 0.03 eV (2.3%), where the percentages are of those energies' mean size.", "method": "Plane-wave PAW DFT in our DFT code. rev-vdW-DF2 made the structures and vibrations, from starts that learned potentials proposed, and r²SCAN+rVV10, optB88-vdW and RPBE are single points on those structures. optB88-vdW is close kin to rev-vdW-DF2, so their agreement shows little. RPBE has no dispersion, so it binds large fragments too weakly, to the slab and to each other. A star marks what is adsorbed. Energies are electronic, with no zero-point energy unless they say so. PET-MAD ran with D3 dispersion. The slab is Ni42Si48, with its lowest 51 atoms held, in a cell of 1.16 nm² by 25 Å, with a dipole correction. Its k-mesh is 2×2 shifted for structures and 3×3 shifted for energies, which are extrapolated from a Gaussian smearing of 0.2 eV. Each energy had a search for lower electronic states. rev-vdW-DF2's also tested for a magnet, and the other methods have spin only where it found one. But r²SCAN+rVV10, which favours magnets, was tried with spin on this layer in any case. In a bond or a structure the slab's atoms are marked (s) and the layer's (l), and z is from the slab's highest atom under the layer alone. Atoms count as bonded within 1.22 times the sum of their covalent radii plus 0.1 Å, and hollows of different stacking aren't told apart. Wavenumbers are with the slab held still, so by the reduced mass the stretch of a bond to one of its atoms is too low, by up to about half where that atom is much the lighter. The layer is held still too, so the stretch of a heavy atom's bond to one of its light atoms can be several times too low. The layer serves as the surface. Its atoms stay near their places in the lowest arrangement found in which all touch the slab, and none of the slab's moves by over about 1.8 Å. Each energy is taken against that layer alone. Whatever the equation names is added to the whole layer. Whether such a layer would form, or last at a process's temperature, isn't tested here.", "the_layer_alone_in_rev-vdW-DF2": {"copies_by_their_bonds": {"Ni to 3 Ni and 3 Si": 3}}, "known_errors": ["Against 9 binding energies of H, O and small molecules on Ru, Rh and Ir, derived from measurements, the mean absolute error was 0.33 eV (29% of the mean size) in rev-vdW-DF2, 0.49 (43%) in r²SCAN+rVV10, 0.33 (29%) in optB88-vdW and 0.29 (25%) in RPBE. In rev-vdW-DF2, all of them were too strong. RPBE's error is mostly that of NH₃ and two alkanes, which it binds too weakly or not at all. In rev-vdW-DF2, 7 differences between them of over 0.2 eV (0.61 on average) were 25% off, and 100% had the right sign. So rev-vdW-DF2 missed our pass mark (0.2 eV and 25%, with differences under 50% off and 85% right in sign). Trends between faces are barely tested. No measured case had a halogen, a precursor or a large ligand, or was on Mo or a compound.", "That check is of clean faces. Among spectators only two values were checked, water's binding among O on Ru and CO's barrier to burning among O on Rh (with 0.44 of a layer, against the measured 0.5), and the mean absolute error was 0.18 eV (20% of the mean size) in rev-vdW-DF2, 0.33 (37%) in r²SCAN+rVV10, 0.18 (21%) in optB88-vdW and 0.27 (30%) in RPBE. These are too few for a pass.", "A lower arrangement may exist. A fragment that is no step's reactant has seldom had such a start.", "Of 161 random states and tops on covered faces, a search twice as long from another seed found one lower by over 0.1 eV for 29 (18%), by 1.12 eV at most, and only a higher one for 25. It found one for 1 of the 2 that had none.", "In 14 random cases with no spin in the narrower cells, VASP's r²SCAN+rVV10 gave the saddles' heights over their two ends within 0.008 eV of this program's on average (1.0% of their mean size), and 0.04 eV at worst."], "search": "The learned potential PET-MAD relaxed 112 starts, and then 64 changes to the lowest. Another learned potential relaxed the lowest again, with more starts. DFT relaxed 5 of the proposed structures.", "reaction": "3 CH4(g) + NH3(g) → CH2C(CH2)N* + 5.5 H2(g)", "its_energy_eV": {"covered": {"rev-vdW-DF2": 2.81, "r²SCAN+rVV10": 3.05, "optB88-vdW": 2.79, "RPBE": 4.27, "range": "1.48 eV, 46% of their mean size (0.26 eV without RPBE)", "signs": "agree"}, "clean": {"rev-vdW-DF2": 2.02, "r²SCAN+rVV10": 2.09, "optB88-vdW": 1.95, "RPBE": 3.44}}, "rise_from_the_clean_face_eV": {"rev-vdW-DF2": 0.79, "r²SCAN+rVV10": 0.95, "optB88-vdW": 0.83, "RPBE": 0.83, "range": "0.16 eV, 19% of their mean size (0.16 eV without RPBE)", "signs": "agree"}, "in_rev-vdW-DF2": {"bonded": "C to 1 Ni (×2); C to 1 Si; N to 2 Si", "bonded_on_the_clean_face": "C to 1 Si (×2); N to 1 Ni and 1 Si", "bonds_to_the_slab_Å": {"C1–Ni(l)": [2.07], "C4–Ni(l)": [2.19], "C5–Si(s)": [1.97], "N8–Si(s)": [1.8, 1.86]}, "own_bonds_Å": {"C1–H2": 1.09, "C1–H3": 1.09, "C1–C4": 1.4, "C4–C5": 1.5, "C5–H6": 1.1, "C5–H7": 1.1, "C4–N8": 1.42}, "bader_charge_e": -1.97, "bader_charges_e": {"C1": -0.14, "H2": 0.05, "H3": 0.04, "C4": 0.28, "C5": -0.56, "H6": 0.03, "H7": 0.04, "N8": -1.72}, "work_function_eV": {"the_layer_alone": 4.92, "with_it": 4.5}, "structure_Å": "C1 0.00 0.00 2.31; H2 -1.06 -0.20 2.44; H3 0.46 0.70 3.02; C4 0.82 -0.96 1.69; C5 2.31 -0.85 1.77; H6 2.82 -1.81 1.96; H7 2.63 -0.12 2.52; N8 0.22 -1.99 0.92; Ni(l) 0.36 0.76 0.43; Si(s) 2.61 -0.10 -0.03; Si(s) -0.76 -1.02 -0.33; Si(s) 1.13 -2.96 -0.30"}, "doubts": ["Some of these results are doubtful; see the notes after them."], "notes_on_the_results": {"doubts": ["CH2C(CH2)N* on the clean face moves an atom of the slab by 0.97 Å, so it doesn't simply lie on the face as that was cut."]}, "run_times": ["a search for a fragment's layers with the learned potential PET-MAD (117 atoms): 2,787 s on 16 vCPUs (AMD EPYC).", "anneals by molecular dynamics, and relaxations with a learned potential, and not DFT (93 atoms): 129 s on one shared H100.", "relaxations with a learned potential, and not DFT, 2 runs (93 to 101 atoms): 1 to 10 s each on one shared H100.", "rev-vdW-DF2 relaxation of a slab in our DFT code, 7 runs (93 to 101 atoms): 105 to 359 s each on 16 vCPUs (AMD EPYC, Intel Xeon).", "rev-vdW-DF2 single point on a slab in our DFT code, with a search for lower electronic states, 4 runs (93 to 101 atoms): 37 to 593 s each on 16 vCPUs (AMD EPYC, Intel Xeon).", "a search for a fragment's poses with the learned potential PET-MAD (101 atoms): 731 s on 16 vCPUs (Intel Xeon).", "r²SCAN+rVV10 single point on a slab in our DFT code, with a search for lower electronic states, 3 runs (93 to 101 atoms): 143 to 466 s each on 16 vCPUs (AMD EPYC, Intel Xeon).", "optB88-vdW single point on a slab in our DFT code, with a search for lower electronic states, 2 runs (93 to 101 atoms): 48 to 54 s each on 16 vCPUs (AMD EPYC).", "RPBE single point on a slab in our DFT code, with a search for lower electronic states, 2 runs (93 to 101 atoms): 51 to 69 s each on 16 vCPUs (AMD EPYC).", "rev-vdW-DF2 force constants of an adsorbate by finite differences in our DFT code, 2 runs (101 atoms): 477 to 1,602 s each on 16 vCPUs (AMD EPYC, Intel Xeon).", "r²SCAN+rVV10 single point on a slab in our DFT code, with a search for lower electronic states (101 atoms): 241 s on 32 vCPUs (AMD EPYC)."]}